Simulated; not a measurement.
{"formula": "Hg2TeS", "space_group": "I-42d", "property": "plasma frequency and Fermi velocity", "method": {"name": "r²SCAN+rVV10", "program": "The DFT code and BoltzTraP2 26.3.1", "known_error": "In our tests on 28 metals, its plasma frequencies missed the measured ones by 13% in the median and were mostly too high, most of all in the magnets Fe and FeSn, at 1.7 and 2.6 times the measured."}, "caution": "Some of these results are doubtful; see the notes after them.", "structure": {"cell": {"a": 6.211, "c": 12.378}, "sites": [["Hg", "8d", 0.2844, 0.25, 0.125], ["Te", "4a", 0, 0, 0], ["S", "4b", 0, 0, 0.5]], "relaxed_in": "r²SCAN+rVV10", "starting_structure": "a calculated one from the Alexandria database"}, "values": {"plasma_frequency_eV": null, "rms_fermi_velocity_1e5_m_per_s": null, "resistivity_times_mean_free_path_1e-16_ohm_m2": null}, "ground_state": {"method": "r²SCAN+rVV10", "program": "dft", "energy_above_hull_meV_per_atom": 35, "magnetic_order": "none"}, "notes_on_the_results": {"notes": ["BoltzTraP2 interpolated the bands from 11220 irreducible k-points. The sums over the Fermi surface are at 300 K, without spin–orbit coupling. The plasma frequency is Drude's, unscreened. All electrons are taken to have one mean free path λ, which isn't calculated. Correlations that make electrons heavier are left out. The figures below failed a check, so they are only a guide, and aren't given as values.", "The plasma frequency is 0.19 eV in the ab plane and 0.24 along c, with a root mean square of 0.21. The root-mean-square velocity is 3.85 × 10⁵ m/s. On their own k-mesh, these sums have 0.003 states per eV and atom at the Fermi level.", "The resistivity times λ is 6600 × 10⁻¹⁶ Ω m² in the ab plane and 4100 along c, with a harmonic mean of 5500. A product of over 999 isn't given as a value, since it is only rough, and the k-mesh's noise can make it far too low.", "With under 0.02 states per eV and atom at the Fermi level the sums are unsure, since the k-meshes may miss or misjudge such small pockets of carriers. The valence and conduction bands overlap by next to nothing, if at all, so the number of carriers depends strongly on the temperature.", "A plasma frequency under 0.2 eV may be mostly the k-mesh's noise.", "The remaining notes are on the crystal's structure and ground state.", "Learned potentials relaxed some other structures of this formula and put them higher, and DFT didn't calculate them, so one may still be lower.", "The ground state's bands, in r²SCAN+rVV10, touch or overlap only slightly, and that functional can close a real gap."]}, "run_times": {"this_property": ["r²SCAN+rVV10 single point with band energies (8 atoms, 200 k-points, bands at 46 k-points): 29 s on 4 vCPUs (AMD EPYC).", "r²SCAN+rVV10 single point with band energies, 15 runs (8 atoms, 200 k-points): from 12 s (bands at 89 k-points) to 1.9 min (bands at 2,244 k-points) on 16 vCPUs (AMD EPYC), summing to 16 min.", "BoltzTraP2, band interpolation and Boltzmann transport, 4 runs (8 atoms, 3 bands): from 2 s (46 irreducible k-points) to 15 s (1,352 irreducible k-points) on 4 vCPUs (AMD EPYC), summing to 23 s.", "BoltzTraP2, band interpolation and Boltzmann transport, 2 runs (8 atoms, 3 bands): 2.6 min (3,848 irreducible k-points) and 7.1 min (11,220 irreducible k-points) on 32 vCPUs (AMD EPYC).", "Together these used 9.6 vCPU-hours."]}}